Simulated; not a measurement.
{"formula": "Cr3Ir", "space_group": "Pm-3n", "property": "sound speeds, the Debye temperature, and rough estimates of the thermal conductivity", "method": {"name": "Christoffel's equation for sound, starting from the crystal as relaxed in RPBE", "program": "dft", "run_in": "RPBE", "by_quantity": ["Debye temperature, longitudinal speed of sound, transverse speed of sound: RPBE, from the elastic constants"], "in_general": "The elastic constants, from strained cells in the ground state's own method, give the speeds and the Debye temperature. Cahill's model gives the conductivity of a glass, and Slack's formula a rough one for the crystal, with no scattering calculated and the anharmonicity guessed from Poisson's ratio. In our test on 51 measured crystals, with r²SCAN's elastic constants, Slack's was typically off by a factor of 2.6, either way. The ground state's own program gives the stresses. Our own scripts fit the elastic constants to them, and apply the published formulas."}, "values": {"longitudinal_sound_speed_of_a_polycrystal_in_km/s": 5.49, "shear_sound_speed_of_a_polycrystal_in_km/s": 3.07, "Debye_mean_of_the_sound_speeds_in_km/s": 3.4, "highest_sound_speed_in_any_direction_in_km/s": 5.81, "lowest_sound_speed_in_any_direction_in_km/s": 2.81, "acoustic_impedance_of_a_polycrystal_in_MRayl": 60.6, "Debye_temperature_from_the_elastic_constants_in_K": 429, "least_lattice_thermal_conductivity_at_300_K_by_Cahill's_model_in_W/(m_K)": 1.02, "lattice_thermal_conductivity_at_300_K_by_Slack's_formula_in_W/(m_K)": null}, "structure": {"cell": {"a": 4.713}, "sites": [["Cr", "6c", 0.25, 0, 0.5], ["Ir", "2a", 0, 0, 0]], "relaxed_in": "RPBE", "starting_structure": "a measured one from the Crystallography Open Database"}, "notes_on_the_results": {"notes": ["Sound, from the elastic constants by the DFT code's RPBE: in a polycrystal 5.49 km/s lengthwise and 3.07 in shear, from a bulk modulus of 194 GPa, a shear modulus of 104 GPa and a density of 11.05 g/cm³. Its acoustic impedance is 60.6 MRayl.", "The three waves' speeds in km/s are 5.81, 2.81 and 2.81 along a. Over all directions they range from 2.81 to 5.81.", "Debye temperature: 429 K, from a mean speed of 3.40 km/s, which is over the single crystal's directions and weights the slowest waves most.", "Cahill's model gives 1.02 W/(m K) at 300 K for the conductivity that its lattice would have as a glass, which is roughly the least that it could have.", "In RPBE it is a metal, whose electrons carry and scatter heat, so Slack's estimate is left out."]}, "run_times": {"this_calculation": ["RPBE relaxation in a fixed cell for the elastic constants, 5 runs (8 atoms, 15×15×15 k-mesh, spin-polarised): from 46 s (1 step) to 11 min (4 steps) on 16 vCPUs, summing to 32 min."]}}